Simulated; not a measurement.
{"series": "Responses to fields and strains: Al0.67Sc0.33N with 4 X on cation sites, in a cell of 48 formula units, as a film at +3% strain", "what_changes": "the element X", "about": "These values are gathered from the members' own records, and the series may have further members that aren't given here. A pair of members is compared in the methods that have both. The methods disagree on it if two put it in opposite orders, each by more than any stated margin, and it's otherwise too close to tell if one is within that margin. Signs are counted likewise. A percentage is null where the mean size is within the margin. Agreement between methods doesn't show that they're right.", "quantities": [{"quantity": "the wurtzite phase's static permittivity along c", "methods_and_checks": ["DFT, for one domain at 0 K, from structures that the learned potential PET-MAD proposed. Each functional has its own relaxations. Against measurements, the static permittivity of stress-free cells in r²SCAN+rVV10 had errors of −35 to +15% (9 values) in AlN and its alloys."], "members": [{"member": "B", "r²SCAN+rVV10": 18.53, "r²SCAN": 18.54, "PBEsol": 21.66, "LDA": 21.84}, {"member": "Y", "r²SCAN+rVV10": 17.7, "r²SCAN": 17.42, "PBEsol": 20.51, "LDA": 20.86}, {"member": "La", "r²SCAN+rVV10": 17.97, "r²SCAN": 18.04, "PBEsol": 19.4, "LDA": 18.92}, {"member": "Ga", "r²SCAN+rVV10": 16.5, "r²SCAN": 16.32, "PBEsol": 18.42, "LDA": 18.41}], "agreement": {"margin": 0.05, "all methods": {"on_each_member's_sign": {"agree": 4, "disagree": 0}, "on_each_pair's_order": {"agree": 5, "disagree": 1}}, "r²SCAN against r²SCAN+rVV10": {"on_each_member's_sign": {"agree": 4, "disagree": 0}, "on_each_pair's_order": {"agree": 6, "disagree": 0}, "mean_difference": -0.095, "mean_absolute_difference_as_percent_of_the_mean_size": 0.8, "mean_absolute_difference_in_changes_between_members_as_percent_of_their_mean_size": 19.5}, "PBEsol against r²SCAN+rVV10": {"on_each_member's_sign": {"agree": 4, "disagree": 0}, "on_each_pair's_order": {"agree": 5, "disagree": 1}, "mean_difference": 2.32, "mean_absolute_difference_as_percent_of_the_mean_size": 13.1, "mean_absolute_difference_in_changes_between_members_as_percent_of_their_mean_size": 94.2}, "LDA against r²SCAN+rVV10": {"on_each_member's_sign": {"agree": 4, "disagree": 0}, "on_each_pair's_order": {"agree": 5, "disagree": 1}, "mean_difference": 2.33, "mean_absolute_difference_as_percent_of_the_mean_size": 13.2, "mean_absolute_difference_in_changes_between_members_as_percent_of_their_mean_size": 131.0}}}, {"quantity": "the wurtzite phase's e33, in C/m²", "methods_and_checks": ["DFT, for one domain at 0 K, from structures that the learned potential PET-MAD proposed. Each functional has its own relaxations. Against measurements, the constants e of stress-free cells in r²SCAN+rVV10 had errors of −13 to +24% (14 values) in AlN and its alloys."], "members": [{"member": "B", "r²SCAN+rVV10": 3.42, "r²SCAN": 3.22, "PBEsol": 3.97, "LDA": 4.27}, {"member": "Y", "r²SCAN+rVV10": 3.78, "r²SCAN": 3.62, "PBEsol": 4.31, "LDA": 4.58}, {"member": "La", "r²SCAN+rVV10": 3.27, "r²SCAN": 3.24, "PBEsol": 3.41, "LDA": 3.45}, {"member": "Ga", "r²SCAN+rVV10": 3.62, "r²SCAN": 3.48, "PBEsol": 3.97, "LDA": 4.19}], "agreement": {"margin": 0.015, "all methods": {"on_each_member's_sign": {"agree": 4, "disagree": 0}, "on_each_pair's_order": {"agree": 4, "disagree": 2}}, "r²SCAN against r²SCAN+rVV10": {"on_each_member's_sign": {"agree": 4, "disagree": 0}, "on_each_pair's_order": {"agree": 5, "disagree": 1}, "mean_difference": -0.132, "mean_absolute_difference_as_percent_of_the_mean_size": 3.8, "mean_absolute_difference_in_changes_between_members_as_percent_of_their_mean_size": 30.6}, "PBEsol against r²SCAN+rVV10": {"on_each_member's_sign": {"agree": 4, "disagree": 0}, "on_each_pair's_order": {"agree": 5, "disagree": 0, "too_close_to_tell": 1}, "mean_difference": 0.393, "mean_absolute_difference_as_percent_of_the_mean_size": 11.1, "mean_absolute_difference_in_changes_between_members_as_percent_of_their_mean_size": 81.5}, "LDA against r²SCAN+rVV10": {"on_each_member's_sign": {"agree": 4, "disagree": 0}, "on_each_pair's_order": {"agree": 5, "disagree": 1}, "mean_difference": 0.6, "mean_absolute_difference_as_percent_of_the_mean_size": 17.0, "mean_absolute_difference_in_changes_between_members_as_percent_of_their_mean_size": 129.5}}}, {"quantity": "the wurtzite phase's d33 with its plane clamped, in pm/V", "methods_and_checks": ["DFT, for one domain at 0 K, from structures that the learned potential PET-MAD proposed. Each functional has its own relaxations. Against measurements, the constants d of stress-free cells in r²SCAN+rVV10 had errors of −22 to +28% (9 values) in AlN and its alloys."], "members": [{"member": "B", "r²SCAN+rVV10": 23.82, "r²SCAN": 21.9, "PBEsol": 34.22, "LDA": 36.65}, {"member": "Y", "r²SCAN+rVV10": 28.23, "r²SCAN": 26.25, "PBEsol": 40.49, "LDA": 42.48}, {"member": "La", "r²SCAN+rVV10": 20.18, "r²SCAN": 20.19, "PBEsol": 23.17, "LDA": 22.03}, {"member": "Ga", "r²SCAN+rVV10": 24.66, "r²SCAN": 23.25, "PBEsol": 32.67, "LDA": 34.05}], "agreement": {"margin": 0.05, "all methods": {"on_each_member's_sign": {"agree": 4, "disagree": 0}, "on_each_pair's_order": {"agree": 5, "disagree": 1}}, "r²SCAN against r²SCAN+rVV10": {"on_each_member's_sign": {"agree": 4, "disagree": 0}, "on_each_pair's_order": {"agree": 6, "disagree": 0}, "mean_difference": -1.33, "mean_absolute_difference_as_percent_of_the_mean_size": 5.5, "mean_absolute_difference_in_changes_between_members_as_percent_of_their_mean_size": 25.9}, "PBEsol against r²SCAN+rVV10": {"on_each_member's_sign": {"agree": 4, "disagree": 0}, "on_each_pair's_order": {"agree": 5, "disagree": 1}, "mean_difference": 8.42, "mean_absolute_difference_as_percent_of_the_mean_size": 34.7, "mean_absolute_difference_in_changes_between_members_as_percent_of_their_mean_size": 120.8}, "LDA against r²SCAN+rVV10": {"on_each_member's_sign": {"agree": 4, "disagree": 0}, "on_each_pair's_order": {"agree": 5, "disagree": 1}, "mean_difference": 9.58, "mean_absolute_difference_as_percent_of_the_mean_size": 39.6, "mean_absolute_difference_in_changes_between_members_as_percent_of_their_mean_size": 162.6}}}, {"quantity": "the wurtzite phase's thickness coupling kt², in %", "methods_and_checks": ["DFT, for one domain at 0 K, from structures that the learned potential PET-MAD proposed. Each functional has its own relaxations. Against measurements, the coupling of stress-free cells in r²SCAN+rVV10 had errors of −4 to +94% (7 values) in AlN and its alloys."], "members": [{"member": "B", "r²SCAN+rVV10": 33.2, "r²SCAN": 30.0, "PBEsol": 41.5, "LDA": 44.7}, {"member": "Y", "r²SCAN+rVV10": 40.5, "r²SCAN": 38.1, "PBEsol": 49.0, "LDA": 51.3}, {"member": "La", "r²SCAN+rVV10": 29.3, "r²SCAN": 29.1, "PBEsol": 31.5, "LDA": 31.2}, {"member": "Ga", "r²SCAN+rVV10": 37.9, "r²SCAN": 35.9, "PBEsol": 44.3, "LDA": 46.6}], "agreement": {"margin": 0.15, "all methods": {"on_each_member's_sign": {"agree": 4, "disagree": 0}, "on_each_pair's_order": {"agree": 6, "disagree": 0}}, "r²SCAN against r²SCAN+rVV10": {"on_each_member's_sign": {"agree": 4, "disagree": 0}, "on_each_pair's_order": {"agree": 6, "disagree": 0}, "mean_difference": -1.95, "mean_absolute_difference_as_percent_of_the_mean_size": 5.5, "mean_absolute_difference_in_changes_between_members_as_percent_of_their_mean_size": 24.5}, "PBEsol against r²SCAN+rVV10": {"on_each_member's_sign": {"agree": 4, "disagree": 0}, "on_each_pair's_order": {"agree": 6, "disagree": 0}, "mean_difference": 6.35, "mean_absolute_difference_as_percent_of_the_mean_size": 18.0, "mean_absolute_difference_in_changes_between_members_as_percent_of_their_mean_size": 54.3}, "LDA against r²SCAN+rVV10": {"on_each_member's_sign": {"agree": 4, "disagree": 0}, "on_each_pair's_order": {"agree": 6, "disagree": 0}, "mean_difference": 8.22, "mean_absolute_difference_as_percent_of_the_mean_size": 23.3, "mean_absolute_difference_in_changes_between_members_as_percent_of_their_mean_size": 80.7}}}, {"quantity": "the wurtzite phase's C33, in GPa", "methods_and_checks": ["DFT, for one domain at 0 K, from structures that the learned potential PET-MAD proposed. Each functional has its own relaxations. Against measurements, the stiffness of stress-free cells in r²SCAN+rVV10 had errors of −16 to +14% (19 values) in AlN and its alloys."], "members": [{"member": "B", "r²SCAN+rVV10": 144.0, "r²SCAN": 147.0, "PBEsol": 116.0, "LDA": 117.0}, {"member": "Y", "r²SCAN+rVV10": 134.0, "r²SCAN": 138.0, "PBEsol": 106.0, "LDA": 108.0}, {"member": "La", "r²SCAN+rVV10": 162.0, "r²SCAN": 161.0, "PBEsol": 147.0, "LDA": 156.0}, {"member": "Ga", "r²SCAN+rVV10": 147.0, "r²SCAN": 150.0, "PBEsol": 122.0, "LDA": 123.0}], "agreement": {"margin": 1.5, "all methods": {"on_each_member's_sign": {"agree": 4, "disagree": 0}, "on_each_pair's_order": {"agree": 6, "disagree": 0}}, "r²SCAN against r²SCAN+rVV10": {"on_each_member's_sign": {"agree": 4, "disagree": 0}, "on_each_pair's_order": {"agree": 6, "disagree": 0}, "mean_difference": 2.25, "mean_absolute_difference_as_percent_of_the_mean_size": 1.9, "mean_absolute_difference_in_changes_between_members_as_percent_of_their_mean_size": 17.2}, "PBEsol against r²SCAN+rVV10": {"on_each_member's_sign": {"agree": 4, "disagree": 0}, "on_each_pair's_order": {"agree": 6, "disagree": 0}, "mean_difference": -24.0, "mean_absolute_difference_as_percent_of_the_mean_size": 16.4, "mean_absolute_difference_in_changes_between_members_as_percent_of_their_mean_size": 48.3}, "LDA against r²SCAN+rVV10": {"on_each_member's_sign": {"agree": 4, "disagree": 0}, "on_each_pair's_order": {"agree": 6, "disagree": 0}, "mean_difference": -20.8, "mean_absolute_difference_as_percent_of_the_mean_size": 14.1, "mean_absolute_difference_in_changes_between_members_as_percent_of_their_mean_size": 74.7}}}]}